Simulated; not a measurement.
{"formula": "LaSc2In3", "space_group": "P4/mmm", "property": "electric field gradients and quadrupole couplings", "method": {"name": "r²SCAN", "program": "dft", "known_error": "In our tests on 74 crystals, 83 quadrupole couplings of various elements lay typically 10% from the measured ones, and within 25% four times in five, though small ones can be far off."}, "notes": ["The gradients are for atoms at rest. Vzz is the tensor's principal value of largest size. A coupling is the size of eQVzz/h, for the isotope's tabulated quadrupole moment Q (Stone, IAEA, INDC(NDS)-0833, 2021). A site's number counts its element's sites in the structure's order.", "Spin–orbit coupling is left out, which can move the gradients at and beside In. In our tests it moved some heavy elements' by next to nothing, and Bi's in Bi₂Se₃ by over half."], "caution": "Some of these results are doubtful; see the notes after them.", "structure": {"cell": {"a": 3.642, "c": 11.304}, "sites": [["La", "1a", 0, 0, 0], ["Sc", "2g", 0, 0, 0.3488], ["In", "1d", 0.5, 0.5, 0.5], ["In", "2h", 0.5, 0.5, 0.1988]], "relaxed_in": "r²SCAN", "starting_structure": "a calculated one from the Alexandria database"}, "values": {"sites": {"La": {"Vzz_1e21_V_per_m2": -6.97, "asymmetry": 0.0, "isotope": "139La", "quadrupole_coupling_size_MHz": 34.7, "highest_NQR_line_MHz": 7.44}, "Sc": {"Vzz_1e21_V_per_m2": 0.24, "asymmetry": 0.0, "isotope": "45Sc", "quadrupole_coupling_size_MHz": 1.25, "highest_NQR_line_MHz": 0.269}, "In1": {"Vzz_1e21_V_per_m2": 1.93, "asymmetry": 0.0, "Vzz_axis": "along c (towards a neighbouring In)", "isotope": "115In", "quadrupole_coupling_size_MHz": 36.1, "highest_NQR_line_MHz": 6.02}, "In2": {"Vzz_1e21_V_per_m2": -3.4, "asymmetry": 0.0, "Vzz_axis": "along c (towards a neighbouring In)", "isotope": "115In", "quadrupole_coupling_size_MHz": 63.4, "highest_NQR_line_MHz": 10.6}}}, "ground_state": {"method": "r²SCAN", "program": "dft", "energy_above_hull_meV_per_atom": 36, "magnetic_order": "none"}, "notes_on_the_results": {"notes": ["By Löwdin's projections, In1's p orbital along the axis of Vzz holds 0.80 electrons, and the two across it 0.85 each on average; In2's p orbital along the axis of Vzz holds 0.80 electrons, and the two across it 0.77 each on average. These counts move charge from anions to cations, so they compare only between sites with like neighbours, and to about 0.03 electron. In our tests an imbalance of under 0.2 electron followed the gradient poorly.", "At La and Sc, a coarser mesh of k-points may change the gradient by up to a quarter, or by 0.04 × 10²¹ V/m² where it is small."]}, "run_times": {"this_property": ["r²SCAN single point with electric field gradients (6 atoms, 2,420 k-points): 12 s on 16 vCPUs (AMD EPYC).", "r²SCAN single point with electric field gradients (6 atoms, 1,296 k-points): 21 s on 4 vCPUs (AMD EPYC).", "r²SCAN single point (6 atoms, 588 k-points): 16 s on 4 vCPUs (AMD EPYC).", "Together these used 5.7 vCPU-minutes."]}}